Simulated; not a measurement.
{"formula": "RbAuI3", "space_group": "C2/m", "property": "an insulator's gap by self-consistent GW, with excitons in the screening", "method": {"name": "QSGW with the vertex, starting from the crystal as relaxed in r²SCAN+rVV10", "program": "VASP 6.6.1; our DFT code", "as_run": ["QSGW with the vertex, by VASP on top of our DFT code's G₀W₀, on the structure that r²SCAN+rVV10 relaxed in our DFT code, without spin–orbit coupling or phonons. Starting from HSE06, the levels and orbitals are iterated in both G and the screening, first plainly and then with the attraction between electrons and holes in the screening."], "by_quantity": ["band gap, least direct gap: QSGW with the vertex"], "in_general": "Quasiparticle self-consistent GW, with a vertex that adds the attraction between electrons and holes to its screening, and so removes most of plain QSGW's excess. A like method missed measured gaps by 0.3 eV on average over 101 crystals (Großmann and colleagues, 2025). Spin–orbit coupling and phonons, which both narrow gaps, are left out. Our DFT code calculates the first step and VASP the further cycles. Our own scripts extrapolate the first step in plane waves and k-points, add the cycles' change, corrected for their coarse mesh, and interpolate onto denser bands.", "caveats": ["The vertex's step is from 4 k-points, with 41 filled bands and 60 empty ones. The numerical error is about ±0.30 eV, its largest part from the vertex's bands and cycles."]}, "notes": ["QSGW with the vertex, by VASP on top of our DFT code's G₀W₀, on the structure that r²SCAN+rVV10 relaxed in our DFT code, without spin–orbit coupling or phonons. Starting from HSE06, the levels and orbitals are iterated in both G and the screening, first plainly and then with the attraction between electrons and holes in the screening.", "The attraction between electrons and holes makes the electrons screen more strongly, and that is what narrows the gap."], "structure": {"cell": {"a": 13.411, "b": 7.923, "c": 8.559, "beta": 119.11}, "sites": [["Rb", "4i", 0.2265, 0, 0.7223], ["Au", "2a", 0, 0, 0], ["Au", "2d", 0, 0.5, 0.5], ["I", "4i", 0.2221, 0, 0.1485], ["I", "8j", 0.0355, 0.2625, 0.3094]], "relaxed_in": "r²SCAN+rVV10", "starting_structure": "a measured one from the Crystallography Open Database"}, "values": {"band_gap_by_QSGW_with_the_vertex_in_eV": 1.19, "least_direct_gap_by_QSGW_with_the_vertex_in_eV": 1.26}, "notes_on_the_results": {"notes": ["Band gap by QSGW with the vertex: 1.19 eV, indirect, from a point near k = (0.57, 0, −0.46) to the zone-boundary point k = (0.5, 0.5, 0). The least direct gap is 1.26 eV, at a point near k = (0.01, 0.48, 0). Here k is in the reciprocal axes of the conventional cell.", "Between the two edge states HSE06 gives a gap of 0.87 eV, one step of GW from it gives 1.23, QSGW gives 1.57 and QSGW with the vertex gives 1.19.", "Spin–orbit coupling narrows r²SCAN's gap by 0.07 eV, which isn't included."], "on_the_method": {"uncertainty_of_the_calculation": {"band gap": "0.3 eV"}}}, "run_times": {"this_calculation": ["Our DFT code, G₀W₀@HSE06 quasiparticle energies with their ground state, 2 runs (10 atoms, 981 bands, 100 eV screening cutoff): 64 s (2×2×2 k-mesh) and 2.1 min (16 k-points) on 16 vCPUs.", "Our DFT code, G₀W₀@HSE06 quasiparticle energies with their ground state (10 atoms, 32 k-points, 981 bands, 100 eV screening cutoff): 75 s on 60 vCPUs (AMD EPYC).", "Our DFT code, G₀W₀@r²SCAN quasiparticle energies with their ground state, 3 runs (10 atoms, 1 k-point): from 15 s (981 bands, 100 eV screening cutoff) to 55 s (1,991 bands, 165 eV screening cutoff) on 4 vCPUs (Intel Xeon), summing to 1.7 min.", "Our DFT code, G₀W₀@r²SCAN quasiparticle energies with their ground state (10 atoms, 1 k-point, 3,861 bands, 260 eV screening cutoff): 66 s on 16 vCPUs (AMD EPYC).", "Our DFT code, r²SCAN+rVV10 single point with band energies, 2 runs (10 atoms, 60 k-points, bands at 4 k-points): 18 s each on 4 vCPUs (Intel Xeon).", "Our DFT code, r²SCAN single point, 2 runs (10 atoms): 11 s (24 k-points) and 30 s (100 k-points) on 4 vCPUs (AMD EPYC).", "Our DFT code, r²SCAN single point with band energies, 2 runs (10 atoms, 60 k-points): 12 s (bands at 59 k-points) and 18 s (bands at 118 k-points) on 16 vCPUs (AMD EPYC).", "Our DFT code, r²SCAN single point with band energies, 5 runs (10 atoms): from 11 s (48 k-points, bands at 9 k-points) to 30 s (60 k-points, bands at 30 k-points) on 4 vCPUs, summing to 1.7 min.", "Our DFT code, r²SCAN+SOC single point with band energies, 2 runs (10 atoms, 48 k-points): 41 s (bands at 9 k-points) and 49 s (with a search for the band edges over many further k-points) on 16 vCPUs (Intel Xeon)."]}}